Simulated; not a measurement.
{"formula": "C26H20N2S6", "space_group": "P-1", "property": "electric field gradients and quadrupole couplings", "method": {"name": "r²SCAN+rVV10", "program": "dft", "known_error": "In our tests on 74 crystals, 83 quadrupole couplings of various elements lay typically 10% from the measured ones, and within 25% four times in five, though small ones can be far off."}, "notes": ["The gradients are for atoms at rest. Vzz is the tensor's principal value of largest size. A coupling is the size of eQVzz/h, for the isotope's tabulated quadrupole moment Q (Stone, IAEA, INDC(NDS)-0833, 2021). A site's number counts its element's sites in the structure's order.", "Our tests had no ²H, and no ¹⁴N in a molecule. Where water or a CH₃, NH₃ or NH₄ group turns, a measured coupling is an average, and can be far smaller."], "caution": "Some of these results are doubtful; see the notes after them.", "values": {"sites": {"C1": {"Vzz_1e21_V_per_m2": -1.71, "asymmetry": 0.13}, "C2": {"Vzz_1e21_V_per_m2": 2.86, "asymmetry": 0.36}, "C3": {"Vzz_1e21_V_per_m2": 2.64, "asymmetry": 0.03}, "C4": {"Vzz_1e21_V_per_m2": 2.84, "asymmetry": 0.14}, "C5": {"Vzz_1e21_V_per_m2": 2.15, "asymmetry": 0.91}, "C6": {"Vzz_1e21_V_per_m2": -2.21, "asymmetry": 0.89}, "C7": {"Vzz_1e21_V_per_m2": 4.01, "asymmetry": 0.27}, "C8": {"Vzz_1e21_V_per_m2": 2.82, "asymmetry": 0.37}, "C9": {"Vzz_1e21_V_per_m2": 2.89, "asymmetry": 0.15}, "C10": {"Vzz_1e21_V_per_m2": 2.63, "asymmetry": 0.25}, "C11": {"Vzz_1e21_V_per_m2": 0.95, "asymmetry": 0.16}, "C12": {"Vzz_1e21_V_per_m2": 2.9, "asymmetry": 0.15}, "C13": {"Vzz_1e21_V_per_m2": 3.13, "asymmetry": 0.05}, "H1": {"Vzz_1e21_V_per_m2": 2.81, "asymmetry": 0.07, "isotope": "2H", "quadrupole_coupling_size_MHz": 0.194, "highest_NQR_line_MHz": 0.149}, "H2": {"Vzz_1e21_V_per_m2": 2.73, "asymmetry": 0.08, "isotope": "2H", "quadrupole_coupling_size_MHz": 0.189, "highest_NQR_line_MHz": 0.146}, "H3": {"Vzz_1e21_V_per_m2": 2.88, "asymmetry": 0.07, "isotope": "2H", "quadrupole_coupling_size_MHz": 0.199, "highest_NQR_line_MHz": 0.153}, "H4": {"Vzz_1e21_V_per_m2": 2.68, "asymmetry": 0.08, "isotope": "2H", "quadrupole_coupling_size_MHz": 0.185, "highest_NQR_line_MHz": 0.143}, "H5": {"Vzz_1e21_V_per_m2": 2.76, "asymmetry": 0.02, "isotope": "2H", "quadrupole_coupling_size_MHz": 0.191, "highest_NQR_line_MHz": 0.144}, "H6": {"Vzz_1e21_V_per_m2": 2.86, "asymmetry": 0.07, "isotope": "2H", "quadrupole_coupling_size_MHz": 0.197, "highest_NQR_line_MHz": 0.152}, "H7": {"Vzz_1e21_V_per_m2": 2.78, "asymmetry": 0.02, "isotope": "2H", "quadrupole_coupling_size_MHz": 0.192, "highest_NQR_line_MHz": 0.145}, "H8": {"Vzz_1e21_V_per_m2": 2.76, "asymmetry": 0.03, "isotope": "2H", "quadrupole_coupling_size_MHz": 0.191, "highest_NQR_line_MHz": 0.144}, "H9": {"Vzz_1e21_V_per_m2": 2.86, "asymmetry": 0.07, "isotope": "2H", "quadrupole_coupling_size_MHz": 0.198, "highest_NQR_line_MHz": 0.152}, "H10": {"Vzz_1e21_V_per_m2": 2.8, "asymmetry": 0.06, "isotope": "2H", "quadrupole_coupling_size_MHz": 0.194, "highest_NQR_line_MHz": 0.148}, "N": {"Vzz_1e21_V_per_m2": -5.58, "asymmetry": 0.17, "Vzz_axis": "at 89° to its shortest bond (to C)", "isotope": "14N", "quadrupole_coupling_size_MHz": 2.76, "highest_NQR_line_MHz": 2.19}, "S1": {"Vzz_1e21_V_per_m2": -20.8, "asymmetry": 0.61, "isotope": "33S", "quadrupole_coupling_size_MHz": 34.9, "highest_NQR_line_MHz": 18.5}, "S2": {"Vzz_1e21_V_per_m2": 17.9, "asymmetry": 0.83, "isotope": "33S", "quadrupole_coupling_size_MHz": 30.1, "highest_NQR_line_MHz": 16.7}, "S3": {"Vzz_1e21_V_per_m2": -20.5, "asymmetry": 0.47, "isotope": "33S", "quadrupole_coupling_size_MHz": 34.4, "highest_NQR_line_MHz": 17.8}}}, "structure": {"cell": {"a": 7.348, "b": 7.725, "c": 11.104, "alpha": 72.36, "beta": 74.05, "gamma": 88.53}, "sites": [["C", "2i", 0.005, 0.4615, 0.0635], ["C", "2i", 0.0704, 0.8883, 0.2224], ["C", "2i", 0.0779, 0.0607, 0.9576], ["C", "2i", 0.0831, 0.1488, 0.8238], ["C", "2i", 0.0809, 0.3576, 0.2785], ["C", "2i", 0.1394, 0.6642, 0.8324], ["C", "2i", 0.2028, 0.8522, 0.5973], ["C", "2i", 0.2196, 0.0056, 0.141], ["C", "2i", 0.2292, 0.0945, 0.006], ["C", "2i", 0.2383, 0.2689, 0.7422], ["C", "2i", 0.3431, 0.7641, 0.5091], ["C", "2i", 0.3825, 0.2139, 0.92], ["C", "2i", 0.3865, 0.3, 0.7899], ["H", "2i", 0.0648, 0.8202, 0.3246], ["H", "2i", 0.1041, 0.9282, 0.547], ["H", "2i", 0.2416, 0.3374, 0.6405], ["H", "2i", 0.2746, 0.944, 0.6298], ["H", "2i", 0.27, 0.6704, 0.4787], ["H", "2i", 0.3357, 0.0322, 0.1771], ["H", "2i", 0.422, 0.8698, 0.4205], ["H", "2i", 0.444, 0.6905, 0.5589], ["H", "2i", 0.4984, 0.2389, 0.9567], ["H", "2i", 0.506, 0.3935, 0.7257], ["N", "2i", 0.0873, 0.7187, 0.7169], ["S", "2i", 0.1759, 0.3251, 0.401], ["S", "2i", 0.1927, 0.5012, 0.1205], ["S", "2i", 0.34, 0.7342, 0.8471]], "relaxed_in": "r²SCAN+rVV10", "starting_structure": "a measured one from the Crystallography Open Database"}, "ground_state": {"method": "r²SCAN+rVV10", "program": "dft", "energy_above_hull_meV_per_atom": 161, "magnetic_order": "none"}, "notes_on_the_results": {"notes": ["By Löwdin's projections, N's p orbital along the axis of Vzz holds 1.46 electrons, and the two across it 1.19 each on average. These counts move charge from anions to cations, so they compare only between sites with like neighbours, and to about 0.03 electron. In our tests such counts followed large changes of a gradient, but not always those of about 10%.", "Where the asymmetry is near 1, Vzz's sign and axis say little.", "The remaining notes are on the crystal's structure and ground state.", "Its volume ends 5% smaller than in the measured structure from which it began. The calculation leaves out thermal and zero-point expansion.", "In our tests on crystals of molecules, so narrow a gap in r²SCAN+rVV10 was typically 25 to 40% narrower than HSE06's, which may itself be too narrow."]}, "run_times": {"this_property": ["r²SCAN+rVV10 single point with electric field gradients (54 atoms, 84 k-points): 21 s on 16 vCPUs (AMD EPYC).", "r²SCAN+rVV10 single point (54 atoms, 84 k-points): 51 s on 16 vCPUs (AMD EPYC).", "Together these used 19 vCPU-minutes."]}}